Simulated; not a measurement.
{"formula": "BaSe2S", "space_group": "P-42_1m", "property": "Seebeck coefficient against doping and temperature", "of": {"carriers": "electrons"}, "method": {"name": "Boltzmann equation at a constant relaxation time, on HSE06's bands with spin–orbit coupling, as our own script fitted them to its levels and r²SCAN's", "program": "The DFT code and BoltzTraP2 26.3.1", "known_error": "In our only tests with gaps over 1 eV in r²SCAN, on three oxides and TiCoSb, whose gaps reach 2.2 eV, it fell short of all 14 measured coefficients, typically by a third."}, "notes": ["BoltzTraP2 interpolated the bands from 152 k-points that symmetry leaves distinct, and misses further points near the edges by about 1 meV.", "Each mass is that of one parabolic band with as many electrons and the same conductivity or Seebeck coefficient.", "The values without an axis are for grains of all orientations side by side.", "While one sign of carrier conducts, the coefficient depends on how the relaxation time changes with energy, and not on its length. The second set of values has scattering in proportion to the density of states, which in doped crystals missed measurements by more, nearly always falling short, and sometimes had the wrong sign.", "Doping only moves the Fermi level in the static crystal's bands, which is crude at 10²¹ per cm³. Phonon drag and polarons are left out, and whether the crystal can be so doped or so heated isn't calculated.", "The remaining notes are on the crystal's structure and ground state.", "The gap in r²SCAN+rVV10 is typically 20 to 30% too narrow, by our tests."], "caution": "Some of these results are doubtful; see the notes after them.", "structure": {"cell": {"a": 7.139, "c": 4.301}, "sites": [["Ba", "2a", 0, 0, 0], ["Se", "4e", 0.1872, 0.6872, 0.4787], ["S", "2c", 0, 0.5, 0.1984]], "relaxed_in": "r²SCAN+rVV10", "starting_structure": "a calculated one from the Open Quantum Materials Database"}, "values": {"net_doping_per_cm3": [1e+18, 1e+19, 1e+20, 1e+21], "seebeck_coefficient_microvolt_per_K": {"300 K": [-460, -266, -103, -38], "600 K": [-557, -360, -177, -75], "900 K": [-622, -425, -237, -106]}, "seebeck_coefficient_with_scattering_by_density_of_states_microvolt_per_K": {"300 K": [-402, -211, -60, 6], "600 K": [-494, -298, -119, -6], "900 K": [-549, -352, -164, -28]}, "seebeck_coefficient_by_axis_microvolt_per_K": {"a": {"300 K": [-462, -268, -106, -36], "600 K": [-559, -362, -178, -70], "900 K": [-621, -424, -235, -99]}, "c": {"300 K": [-454, -260, -94, -46], "600 K": [-550, -353, -173, -91], "900 K": [-625, -428, -244, -128]}}, "conductivity_over_relaxation_time_1e18_per_ohm_m_s": {"300 K": [0.055, 0.55, 4.9, 32], "600 K": [0.048, 0.48, 4.4, 32], "900 K": [0.042, 0.42, 4.0, 30]}, "conductivity_over_relaxation_time_by_axis_1e18_per_ohm_m_s": {"a": {"300 K": [0.064, 0.63, 5.8, 38], "600 K": [0.056, 0.56, 5.3, 37], "900 K": [0.05, 0.49, 4.7, 35]}, "c": {"300 K": [0.038, 0.38, 3.2, 21], "600 K": [0.031, 0.31, 2.8, 21], "900 K": [0.027, 0.27, 2.5, 21]}}, "undoped_seebeck_coefficient_microvolt_per_K": {"900 K": -609}, "undoped_seebeck_coefficient_with_scattering_by_density_of_states_microvolt_per_K": {"900 K": -1007}, "undoped_seebeck_coefficient_by_axis_microvolt_per_K": {"a": {"900 K": -567}, "c": {"900 K": -781}}, "undoped_conductivity_over_relaxation_time_1e18_per_ohm_m_s": {"900 K": 9.2e-05}, "undoped_conductivity_over_relaxation_time_by_axis_1e18_per_ohm_m_s": {"a": {"900 K": 0.00011}, "c": {"900 K": 5.4e-05}}, "undoped_carriers_of_each_sign_per_cm3": {"900 K": 1700000000000000.0}, "fermi_level_above_the_conduction_band_bottom_eV": {"300 K": [-0.07, -0.01, 0.09, 0.34], "600 K": [-0.21, -0.09, 0.06, 0.33], "900 K": [-0.37, -0.19, 0.01, 0.3]}, "conductivity_mass_in_electron_masses": {"300 K": [0.51, 0.51, 0.57, 0.87], "600 K": [0.59, 0.59, 0.63, 0.89], "900 K": [0.67, 0.67, 0.71, 0.93]}, "seebeck_mass_in_electron_masses": {"300 K": [0.77, 0.78, 0.81, 1.3], "600 K": [0.82, 0.82, 0.85, 1.3], "900 K": [0.9, 0.91, 0.94, 1.3]}, "highest_power_factor_over_relaxation_time_1e10_W_per_m_K2_s": {"300 K": 5.5, "600 K": 18, "900 K": 34}, "doping_at_that_power_factor_per_cm3": {"300 K": 6e+19, "600 K": 1e+21, "900 K": 1e+21}, "seebeck_coefficient_at_that_power_factor_microvolt_per_K": {"300 K": -138, "600 K": -75, "900 K": -106}, "with_a_coefficient_of_at_least_100_microvolt_per_K": {"highest_power_factor_over_relaxation_time_1e10_W_per_m_K2_s": {"600 K": 15}, "doping_at_that_power_factor_per_cm3": {"600 K": 2e+20}, "seebeck_coefficient_at_that_power_factor_microvolt_per_K": {"600 K": -133}}, "gap_of_these_bands_eV": 1.86}, "ground_state": {"method": "r²SCAN+rVV10", "program": "dft", "energy_above_hull_meV_per_atom": 52, "magnetic_order": "none"}, "notes_on_the_results": {"notes": ["The bands are r²SCAN's, corrected by a fit to HSE06's own levels at 50 k-points. Near the edges the fit misses a point that is left out of it by about 1 meV, on average.", "The bands have a gap of 1.86 eV, against a gap of 1.26 eV in r²SCAN with spin–orbit coupling.", "Within 0.3 eV of their bottom, the conduction bands have minima at a point near k = (0, 0, 0.15) (2 valleys) and at Γ (one valley, 0.26 eV higher). Here k is in the reciprocal axes of the conventional cell. Valleys with a barrier of under 15 meV between them count as one.", "The undoped values hang on the gap, and the coefficient above all on the assumption that electrons and holes have the same relaxation time. At 900 K they hold only for a perfect crystal, since a real one's defects can outnumber so few carriers. At 900 K the coefficient can be tens of μV/K off, since the sums count no state over 18 kT from the Fermi level. At 300 and 600 K the gap is too wide for the sums to give them.", "The highest power factor is sought among the dopings of 10¹⁷ to 10²¹ per cm³ that give the coefficient the carriers' own sign, and leave the Fermi level within 0.5 eV of the gap. At 600 and 900 K it is still rising at one of those limits. At 600 K its coefficient is under 100 μV/K in size, so the carriers' own conduction of heat would leave a poor thermoelectric."]}, "run_times": {"this_property": ["r²SCAN single point, 2 runs (8 atoms): 8 s (48 k-points) and 13 s (180 k-points) on 4 vCPUs (AMD EPYC).", "r²SCAN single point with band energies, 3 runs (8 atoms, 48 k-points): from 10 s (bands at 10 k-points) to 19 s (bands at 48 k-points) on 4 vCPUs (AMD EPYC), summing to 39 s.", "r²SCAN+SOC single point with band energies, 3 runs (8 atoms, 48 k-points): from 16 s (bands at 30 k-points) to 32 s (bands at 106 k-points) on 16 vCPUs, summing to 65 s.", "r²SCAN+SOC single point with band energies, 2 runs (8 atoms, 48 k-points): 11 s (bands at 7 k-points) and 41 s (bands at 8 k-points) on 4 vCPUs.", "Gaussian-process model of a hybrid's correction to the bands, 3 runs: 2 to 3 s each on 4 vCPUs (AMD EPYC), summing to 8 s.", "HSE06+SOC single point with band energies, 2 runs (8 atoms, 16 k-points, light settings): 89 s (bands at 24 k-points) and 1.7 min (bands at 19 k-points) on 16 vCPUs.", "BoltzTraP2, band interpolation and Boltzmann transport (8 atoms, 16 bands, 152 irreducible k-points): 9 s on 4 vCPUs (AMD EPYC).", "BoltzTraP2, band interpolation and search for valleys (8 atoms, 16 bands, 152 irreducible k-points): 4 s on 4 vCPUs (AMD EPYC).", "Together these used 77 vCPU-minutes."]}}